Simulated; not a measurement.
{"molecule": "W(PF3)3", "what": "The cross section and rate for the ionisation of tris(trifluorophosphine)tungsten by electrons, with its polarisability, in the gas", "formula": "F9P3W", "ligands": {"PF3": "trifluorophosphine"}, "about": "Each species is calculated as one molecule in vacuum, in its lowest form found. Molecules are chosen to fill series, and some have never been made.", "series": ["The ions of M(PF3)3, in the gas", "The ions of W(PF3)ₙ, in the gas"], "method": {"structure": "The lowest form found of the neutral, a singlet, from starts that the learned potential OrbMol-v2 proposed. It was relaxed in ωB97X-D3(BJ), in PySCF.", "cross_section": "The binary-encounter-Bethe (BEB) model of Kim and Rudd (Phys. Rev. A 50, 3954), a formula with no fitted constant, on the binding and kinetic energies of Hartree–Fock orbitals from PySCF 2.15.1. Those are in def2-TZVP. The level with the largest share (99%) of the orbital that ωB97X-D3(BJ)'s ion lacks is moved to ωB97M-V's vertical ionisation energy, as is any that lies above that, and the others keep Hartree–Fock's energies, which are often too deep. The rates depend strongly on those levels, so they're rougher than the peak. It's the total over all the ions that a collision gives, but leaves out excitation followed by autoionisation. Orbitals of like energies are listed together. Atoms beyond Ne have that basis uncontracted, and SBKJC core potentials, after Huo and Kim (Chem. Phys. Lett. 319, 576). Ionisation from those cores is left out.", "on_G₀W₀'s_levels": "The same sum, on ωB97X-D3(BJ)'s orbitals in that basis, with their binding energies from PySCF's G₀W₀ (density-fitted, by analytic continuation), and with no level moved. Each estimates a band of the photoelectron spectrum, without spin–orbit coupling, though beyond about 20 eV a real band often breaks up into satellites. Levels that DFT puts deeper than 40 eV only keep DFT's energies, and are marked so. A level's make-up is Löwdin's, in the free atoms' orbitals.", "dipole_and_polarisability": "ωB97M-V without its VV10 term, in PySCF, with all electrons in x2c-TZVPPall and diffuse functions. The polarisability is the electronic part alone, from the dipole in small static fields."}, "checks_against_measurements": ["On 1 measured peak cross section of a transition metal's compound, BEB on Hartree–Fock's levels is off by 0.30 Å² (2.0%), but that is too few to judge. BEB on G₀W₀'s levels is off by 9.7%.", "The rates, and the cross sections away from the peak, aren't checked.", "On 23 measured first photoelectron bands of transition metals' compounds (mostly closed shells), G₀W₀ is off by a mean of 0.25 eV (2.6%) and at most 0.7 eV, which passes the limit of 5% that was set beforehand. Their deeper levels aren't checked.", "On 16 measured polarisabilities (of hydrides, halides, three metallocenes and OsO4), ωB97M-V is off by a mean of 0.31 Å³ (3.6%), which passes the limit of 6% that was set beforehand, as do its trends. It had no case like this one, so this counts as unchecked."], "vertical_ionisation_energy_eV": {"ωB97M-V": 8.54, "PBE0-D3(BJ)": 8.66, "r²SCAN-D4": 8.57, "B2GP-PLYP-D3(BJ)": 8.87}, "Hartree–Fock_orbitals_[binding_eV,kinetic_eV,electrons]": [[9.4, 37.7, 4, "moved to the ionisation energy"], [9.6, 38.2, 2], [14.2, 46.7, 4], [15.9, 51.8, 2], [18.0, 90.5, 12], [18.4, 87.2, 6], [19.5, 81.4, 12], [20.6, 70.7, 4], [21.3, 74.2, 10], [21.4, 67.6, 4], [24.9, 61.7, 6], [44.2, 104.7, 12], [45.8, 92.7, 6], [53.2, 48.6, 6], [93.0, 36.2, 2], [716.5, 1013.4, 18]], "BEB_cross_section_Å²": {"10 eV": 0.563, "12 eV": 1.53, "15 eV": 2.83, "20 eV": 5.19, "30 eV": 11.1, "50 eV": 17.3, "70 eV": 19.8, "100 eV": 20.6, "200 eV": 18.3, "500 eV": 11.8, "1000 eV": 7.45}, "its_peak": {"eV": 101, "Å²": 20.6}, "BEB_rate_coefficient_for_Maxwellian_electrons_m³_per_s": {"kT = 2 eV": {"value": 7.1e-16, "with_the_methods'_highest_and_lowest_ionisation_energies": [5.9e-16, 7.1e-16]}, "kT = 3 eV": {"value": 4.3e-15, "with_the_methods'_highest_and_lowest_ionisation_energies": [3.8e-15, 4.3e-15]}, "kT = 5 eV": {"value": 2.3e-14, "with_the_methods'_highest_and_lowest_ionisation_energies": [2.2e-14, 2.3e-14]}, "kT = 10 eV": {"value": 1.2e-13, "with_the_methods'_highest_and_lowest_ionisation_energies": [1.1e-13, 1.2e-13]}}, "on_G₀W₀'s_levels": {"G₀W₀_levels_[binding_eV,kinetic_eV,electrons,make-up]": [[8.6, 41.0, 4, "74% W 5d"], [8.8, 41.8, 2, "68% W 5d"], [12.7, 54.5, 4, "37% F 2p, 27% W 5d"], [14.0, 60.5, 2, "55% F 2p"], [15.3, 93.4, 6, "100% F 2p"], [15.6, 89.6, 10, "97% F 2p"], [16.0, 85.5, 2, "95% F 2p"], [16.9, 81.4, 12, "98% F 2p"], [17.9, 66.4, 4, "77% F 2p"], [18.8, 64.8, 4, "74% F 2p"], [18.8, 74.6, 10, "82% F 2p"], [21.9, 63.5, 4, "58% F 2p, 23% P 3s"], [22.2, 57.1, 2, "50% F 2p, 28% P 3s"], [37.7, 105.4, 12, "88% F 2s"], [39.2, 90.2, 6, "75% F 2s"], [48.0, 49.0, 6, "98% W 5p", "DFT's"], [83.5, 36.9, 2, "96% W 5s", "DFT's"], [674.6, 1012.8, 18, "100% F 1s", "DFT's"]], "BEB_cross_section_Å²": {"10 eV": 0.639, "12 eV": 1.6, "15 eV": 3.09, "20 eV": 6.82, "30 eV": 14.0, "50 eV": 21.1, "70 eV": 23.7, "100 eV": 24.5, "200 eV": 21.4, "500 eV": 13.7, "1000 eV": 8.59}, "its_peak": {"eV": 96, "Å²": 24.5}, "BEB_rate_coefficient_for_Maxwellian_electrons_m³_per_s": {"kT = 2 eV": 7.8e-16, "kT = 3 eV": 5e-15, "kT = 5 eV": 2.8e-14, "kT = 10 eV": 1.4e-13}, "agreement": "Its first level, at 8.58 eV, is 1% below ωB97M-V's vertical ionisation energy without its spin–orbit shift. Its peak is 19% above that on Hartree–Fock's levels, and its rate at kT = 3 eV is 15% above theirs."}, "in_ωB97M-V": {"dipole_moment_D": 6.15, "mean_polarisability_Å³": 16.8}, "atoms_in_ωB97X-D3(BJ)_Å": "W 0.000 0.000 0.000; F -2.488 -1.462 1.532; P -2.119 -0.368 0.455; F -3.165 -0.814 -0.619; F -2.985 0.798 1.076; F -1.180 -2.174 -2.222; P -0.033 -1.832 -1.215; F -0.005 -3.234 -0.490; F 1.165 -2.112 -2.205; F -1.797 0.586 -2.735; P -0.661 1.095 -1.788; F -1.209 2.567 -1.625; F 0.390 1.415 -2.922", "run_times": ["ωB97X-D3(BJ) relaxations of a neutral species, with its vibrations, and its single points in four functionals and with spin–orbit coupling, and its ions at that structure, its Hartree–Fock orbitals and its dipole in small fields, in PySCF (13 atoms): 1,705 s on 16 vCPUs (AMD EPYC).", "ωB97X-D3(BJ) single points of a neutral and its cation, with the neutral's Hartree–Fock orbitals and G0W0 levels, in PySCF (13 atoms): 502 s on 16 vCPUs (AMD EPYC)."]}